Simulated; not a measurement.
{"formula": "KAg2SbBr6", "space_group": "R3", "property": "band gap", "method": {"name": "HSE06, without phonons or spin–orbit coupling, but for the values that name the coupling", "program": "dft", "known_error": "In our tests on 80 compounds of Cu or Ag, HSE06 missed the measured gap by 0.35 eV on average, and was usually too narrow."}, "notes": ["HSE06's band edges were sought on its k-mesh, at points where the ground state's bands lie at or near their edges, and where its own levels pointed to a narrower gap. So a place that symmetry doesn't fix is usually taken from those bands, and is only rough.", "The change that spin–orbit coupling makes to the gap is from HSE06 made self-consistent with it.", "Coordinates of k are in the reciprocal axes of the conventional cell."], "values": {"band_gap_eV": 3.25, "gap_type": "indirect", "valence_top_at": "zone-boundary point k = (0, 0.5, 1)", "conduction_bottom_at": "Γ", "least_direct_gap_eV": 3.29, "least_direct_gap_at": "near k = (0, 0, 0.21)", "band_gap_with_spin_orbit_eV": 3.1, "least_direct_gap_with_spin_orbit_eV": 3.15}, "structure": {"cell": {"a": 7.345, "c": 19.818}, "sites": [["K", "3a", 0, 0, 0], ["Ag", "3a", 0, 0, 0.1896], ["Ag", "3a", 0, 0, 0.7152], ["Sb", "3a", 0, 0, 0.5226], ["Br", "9b", 0.0059, 0.3347, 0.7809], ["Br", "9b", 0.0779, 0.7319, 0.2761]], "relaxed_in": "r²SCAN+rVV10", "starting_structure": "a calculated one from the Alexandria database"}, "ground_state": {"method": "r²SCAN+rVV10", "program": "dft", "energy_above_hull_meV_per_atom": 41, "band_gap_eV": 2.44, "band_gap_with_spin_orbit_eV": 2.33, "magnetic_order": "none"}, "run_times": {"this_property": ["HSE06 single point with band energies, 2 runs (10 atoms): 20 s (16 k-points, bands at 3 k-points) and 28 s (3×3×3 k-mesh, bands at 4 k-points) on 16 vCPUs (Intel Xeon).", "HSE06+SOC single point with band energies (10 atoms, 16 k-points, bands at 3 k-points): 3.8 min on 16 vCPUs (Intel Xeon).", "Together these used 73 vCPU-minutes."]}}